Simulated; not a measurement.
{"series": "Wet etching by H₃PO₄, with 4 further water molecules: M(OH)₃–OM(OH)₃", "what_changes": "the element M", "about": "These values are gathered from the members' own records, and the series may have further members that aren't given here. A pair of members is compared in the methods that have both. The methods disagree on it if two put it in opposite orders, each by more than any stated margin, and it's otherwise too close to tell if one is within that margin. Signs are counted likewise. A percentage is null where the mean size is within the margin. Agreement between methods doesn't show that they're right.", "quantities": [{"quantity": "the free-energy barrier at 25 °C, in kJ/mol, as the largest rise from the separate reactants, their complex or an intermediate", "methods_and_checks": ["Each cluster is a free molecule, whose name gives the bond that breaks after a dash, or as atoms 1 and 2 of its SMILES, and one step's rate isn't a film's etch rate. The functionals' values are def2-TZVPD single points by PySCF 2.15.1, in SMD water unless another continuum is named, on B3LYP-D4's structures, which a learned potential proposed, and with B3LYP-D4's vibrations. Any CCSD(T) is Psi4 1.11's DLPNO, with MP2's correction to the basis limit and ωB97M-V's solvation. The separate reactants are the cluster alone, and the etchant with its waters, each at 1 mol/L but for water, which is pure. Every method's barrier is along the path whose top is the lowest found by ωB97M-V, though it may start from a minimum beside that path, and every method's highest free energy is on that same path, which needn't be the lowest by the other methods. These calculations missed their check against measurements. ωB97M-V's barriers are 13 kJ/mol (17%) off on average for molecules in water, and order 49 of 53 clearly different pairs rightly, but its differences are about as far off as the measured ones are large. Against films' etch rates it's 27 kJ/mol (30%) off for Si, Ge and their compounds, and 44 (54%) too low for metals' oxides. It orders only 24 of 35 clear pairs of films rightly, and wrongly makes nitride faster than silica in dilute HF, and Ge slower than Si in H₂O₂.", {"for": ["Sn(OH)₃–OSn(OH)₃", "Ti(OH)₃–OTi(OH)₃", "Zr(OH)₃–OZr(OH)₃", "Hf(OH)₃–OHf(OH)₃"], "about": "A metal starts with at most four neighbours here, fewer than it has in many solids, and so may react far more easily than its film. Its levels include its uptake of water, which is taken to be fast, so they aren't like for like with a nonmetal's. It can take up only the case's own few waters, which it shares with any second metal, so it may still have too few."}], "members": [{"member": "Si(OH)₃–OSi(OH)₃", "note": "Associative.", "ωB97M-V": 75.0, "LC-ωPBE-D3(BJ)": 68.2, "ωB97M-V in C-PCM": 76.2}, {"member": "Ge(OH)₃–OGe(OH)₃", "note": "Associative.", "ωB97M-V": 34.2, "PBE0-D3(BJ)": 29.8, "r²SCAN-D4": 25.8, "LC-ωPBE-D3(BJ)": 35.5, "ωB97M-V in C-PCM": 42.0}, {"member": "Sn(OH)₃–OSn(OH)₃", "note": "Binding first. Its record lists a doubt.", "ωB97M-V": 44.7, "PBE0-D3(BJ)": 36.9, "r²SCAN-D4": 44.0, "LC-ωPBE-D3(BJ)": 41.4, "ωB97M-V in C-PCM": 55.2}, {"member": "Ti(OH)₃–OTi(OH)₃", "note": "Binding first. Its record lists a doubt.", "ωB97M-V": 46.4, "PBE0-D3(BJ)": 49.8, "r²SCAN-D4": 50.3, "LC-ωPBE-D3(BJ)": 43.9, "ωB97M-V in C-PCM": 47.9}, {"member": "Zr(OH)₃–OZr(OH)₃", "note": "Binding first. Its record lists a doubt.", "ωB97M-V": 58.9, "PBE0-D3(BJ)": 57.8, "r²SCAN-D4": 55.3, "LC-ωPBE-D3(BJ)": 60.3, "ωB97M-V in C-PCM": 86.1}, {"member": "Hf(OH)₃–OHf(OH)₃", "note": "Binding first.", "ωB97M-V": 51.4, "PBE0-D3(BJ)": 47.2, "r²SCAN-D4": 48.0, "LC-ωPBE-D3(BJ)": 52.6, "ωB97M-V in C-PCM": 59.6}]}, {"quantity": "the path's highest free energy above the separate reactants at 25 °C, in kJ/mol", "methods_and_checks": ["Each cluster is a free molecule, whose name gives the bond that breaks after a dash, or as atoms 1 and 2 of its SMILES, and one step's rate isn't a film's etch rate. The functionals' values are def2-TZVPD single points by PySCF 2.15.1, in SMD water unless another continuum is named, on B3LYP-D4's structures, which a learned potential proposed, and with B3LYP-D4's vibrations. Any CCSD(T) is Psi4 1.11's DLPNO, with MP2's correction to the basis limit and ωB97M-V's solvation. The separate reactants are the cluster alone, and the etchant with its waters, each at 1 mol/L but for water, which is pure. Every method's barrier is along the path whose top is the lowest found by ωB97M-V, though it may start from a minimum beside that path, and every method's highest free energy is on that same path, which needn't be the lowest by the other methods. These calculations missed their check against measurements. ωB97M-V's barriers are 13 kJ/mol (17%) off on average for molecules in water, and order 49 of 53 clearly different pairs rightly, but its differences are about as far off as the measured ones are large. Against films' etch rates it's 27 kJ/mol (30%) off for Si, Ge and their compounds, and 44 (54%) too low for metals' oxides. It orders only 24 of 35 clear pairs of films rightly, and wrongly makes nitride faster than silica in dilute HF, and Ge slower than Si in H₂O₂.", {"for": ["Sn(OH)₃–OSn(OH)₃", "Ti(OH)₃–OTi(OH)₃", "Zr(OH)₃–OZr(OH)₃", "Hf(OH)₃–OHf(OH)₃"], "about": "A metal starts with at most four neighbours here, fewer than it has in many solids, and so may react far more easily than its film. Its levels include its uptake of water, which is taken to be fast, so they aren't like for like with a nonmetal's. It can take up only the case's own few waters, which it shares with any second metal, so it may still have too few."}], "members": [{"member": "Si(OH)₃–OSi(OH)₃", "ωB97M-V": 75.0, "PBE0-D3(BJ)": 63.1, "r²SCAN-D4": 57.0, "LC-ωPBE-D3(BJ)": 68.2, "ωB97M-V in C-PCM": 76.2}, {"member": "Ge(OH)₃–OGe(OH)₃", "ωB97M-V": 34.2, "PBE0-D3(BJ)": 28.1, "r²SCAN-D4": 21.1, "LC-ωPBE-D3(BJ)": 35.5, "ωB97M-V in C-PCM": 42.0}, {"member": "Sn(OH)₃–OSn(OH)₃", "ωB97M-V": -79.7, "PBE0-D3(BJ)": -68.5, "r²SCAN-D4": -93.3, "LC-ωPBE-D3(BJ)": -79.9, "ωB97M-V in C-PCM": -76.5}, {"member": "Ti(OH)₃–OTi(OH)₃", "PBE0-D3(BJ)": 24.1, "r²SCAN-D4": 2.5, "LC-ωPBE-D3(BJ)": 4.7, "ωB97M-V in C-PCM": 5.9}, {"member": "Zr(OH)₃–OZr(OH)₃", "ωB97M-V": -80.6, "PBE0-D3(BJ)": -57.7, "r²SCAN-D4": -75.6, "LC-ωPBE-D3(BJ)": -81.3, "ωB97M-V in C-PCM": -84.4}, {"member": "Hf(OH)₃–OHf(OH)₃", "ωB97M-V": -110.3, "PBE0-D3(BJ)": -80.6, "r²SCAN-D4": -100.7, "LC-ωPBE-D3(BJ)": -109.1, "ωB97M-V in C-PCM": -137.4}]}, {"quantity": "the free energy of the whole reaction with the neutral reagent, between separate molecules with no explicit water at 25 °C, in kJ/mol", "methods_and_checks": ["Each cluster is a free molecule, whose name gives the bond that breaks after a dash, or as atoms 1 and 2 of its SMILES, and one step's rate isn't a film's etch rate. The functionals' values are def2-TZVPD single points by PySCF 2.15.1, in SMD water unless another continuum is named, on B3LYP-D4's structures, which a learned potential proposed, and with B3LYP-D4's vibrations. Any CCSD(T) is Psi4 1.11's DLPNO, with MP2's correction to the basis limit and ωB97M-V's solvation. The separate reactants are the cluster alone, and the etchant with its waters, each at 1 mol/L but for water, which is pure.", "Against eight measured equilibria, ωB97M-V's net reactions are 28 kJ/mol (109%) too favourable for the four in which HF replaces a borate's OH, and 6 (47%) off on average for the rest."], "members": [{"member": "Si(OH)₃–OSi(OH)₃", "ωB97M-V": 7.5, "PBE0-D3(BJ)": 7.2, "r²SCAN-D4": 7.6, "LC-ωPBE-D3(BJ)": 7.4, "CCSD(T)": 7.5, "ωB97M-V in C-PCM": 6.6}, {"member": "Ge(OH)₃–OGe(OH)₃", "ωB97M-V": -1.2, "PBE0-D3(BJ)": -1.5, "r²SCAN-D4": -0.5, "LC-ωPBE-D3(BJ)": -1.7, "CCSD(T)": -0.3, "ωB97M-V in C-PCM": 4.0}, {"member": "Sn(OH)₃–OSn(OH)₃", "ωB97M-V": -15.8, "PBE0-D3(BJ)": -16.9, "r²SCAN-D4": -14.6, "LC-ωPBE-D3(BJ)": -17.3, "CCSD(T)": -12.1, "ωB97M-V in C-PCM": -7.7}, {"member": "Ti(OH)₃–OTi(OH)₃", "ωB97M-V": -0.7, "PBE0-D3(BJ)": 0.1, "r²SCAN-D4": 2.4, "LC-ωPBE-D3(BJ)": -2.8, "CCSD(T)": 10.0, "ωB97M-V in C-PCM": 4.9}, {"member": "Zr(OH)₃–OZr(OH)₃", "ωB97M-V": -19.7, "PBE0-D3(BJ)": -18.8, "r²SCAN-D4": -15.9, "LC-ωPBE-D3(BJ)": -23.1, "CCSD(T)": -13.1, "ωB97M-V in C-PCM": -10.2}, {"member": "Hf(OH)₃–OHf(OH)₃", "ωB97M-V": -20.6, "PBE0-D3(BJ)": -20.7, "r²SCAN-D4": -17.9, "LC-ωPBE-D3(BJ)": -24.4, "CCSD(T)": -14.8, "ωB97M-V in C-PCM": -9.7}], "agreement": {"margin": 4.0, "all methods": {"on_each_member's_sign": {"agree": 4, "disagree": 0, "too_close_to_tell": 2}, "on_each_pair's_order": {"agree": 9, "disagree": 0, "too_close_to_tell": 6}}, "PBE0-D3(BJ) against ωB97M-V": {"on_each_member's_sign": {"agree": 4, "disagree": 0, "too_close_to_tell": 2}, "on_each_pair's_order": {"agree": 11, "disagree": 0, "too_close_to_tell": 4}, "mean_difference": -0.0167, "mean_absolute_difference_as_percent_of_the_mean_size": 5.3, "mean_absolute_difference_in_changes_between_members_as_percent_of_their_mean_size": 6.4}, "r²SCAN-D4 against ωB97M-V": {"on_each_member's_sign": {"agree": 4, "disagree": 0, "too_close_to_tell": 2}, "on_each_pair's_order": {"agree": 11, "disagree": 0, "too_close_to_tell": 4}, "mean_difference": 1.93, "mean_absolute_difference_as_percent_of_the_mean_size": 17.7, "mean_absolute_difference_in_changes_between_members_as_percent_of_their_mean_size": 12.8}, "LC-ωPBE-D3(BJ) against ωB97M-V": {"on_each_member's_sign": {"agree": 4, "disagree": 0, "too_close_to_tell": 2}, "on_each_pair's_order": {"agree": 12, "disagree": 0, "too_close_to_tell": 3}, "mean_difference": -1.9, "mean_absolute_difference_as_percent_of_the_mean_size": 17.4, "mean_absolute_difference_in_changes_between_members_as_percent_of_their_mean_size": 13.1}, "CCSD(T) against ωB97M-V": {"on_each_member's_sign": {"agree": 4, "disagree": 0, "too_close_to_tell": 2}, "on_each_pair's_order": {"agree": 10, "disagree": 0, "too_close_to_tell": 5}, "mean_difference": 4.62, "mean_absolute_difference_as_percent_of_the_mean_size": 42.3, "mean_absolute_difference_in_changes_between_members_as_percent_of_their_mean_size": 34.3}, "ωB97M-V in C-PCM against ωB97M-V": {"on_each_member's_sign": {"agree": 4, "disagree": 0, "too_close_to_tell": 2}, "on_each_pair's_order": {"agree": 9, "disagree": 0, "too_close_to_tell": 6}, "mean_difference": 6.4, "mean_absolute_difference_as_percent_of_the_mean_size": 61.4, "mean_absolute_difference_in_changes_between_members_as_percent_of_their_mean_size": 35.1}}}]}